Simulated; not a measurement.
{"formula": "Ba6Se3I2", "space_group": "C2/m", "property": "orbital make-up of the electronic states", "method": {"name": "r²SCAN+rVV10, with Löwdin's projections of the states", "program": "our DFT code", "known_error": "In our tests on 61 crystals, our DFT code and VASP agreed within 0.05 eV on a centre and 1 point on a share nine times in ten, but another choice of orbitals often changes a share by 10 to 60% of itself, and typically moves a centre by 0.1 eV, or by 0.3 for an early metal's d and 0.7 for a metal's p."}, "notes": ["Our DFT code projects the states on free atoms' orbitals, made orthogonal by Löwdin's method, and our own script averages over energy, so counts and shares are approximate.", "A shell's centre is the mean energy of the middle 80% of its filled states, over all its element's atoms, and its marks are the means around their 10% and 90% points. Its count includes its share of the bonds, so a formally empty shell has one too.", "Energies are from the Fermi level, and states are counted down to −17 eV. A shell may have gaps between its marks, so its centre is a mean and needn't be a level. Weight in a distant band can pull a mark far out, and the centre too.", "Densities of states are of both spins, and are converged to about 5%, except beside narrow peaks and in dips. Those at the Fermi level are averaged over about 0.1 eV, so beside a steep edge they take in its tail.", "The rest of the states lies in shells that aren't named, such as most elements' outer s, or in no orbital, as between the atoms. Most metals' empty p shells aren't projected on, so their neighbours' counts and shares take in part of that weight.", "The empty d shell of Ba is projected on for the shares, and not for the counts.", "The d shell of Ba is wide enough to take in part of the neighbours' states, so its weight at the Fermi level can be too high.", "These states are calculated without spin–orbit coupling, which would split Ba 5p, I 5p and Se 4p."], "structure": {"cell": {"a": 8.223, "b": 14.21, "c": 8.294, "beta": 109.34}, "sites": [["Ba", "4i", 0.2703, 0, 0.7756], ["Ba", "8j", 0.2487, 0.1608, 0.2275], ["Se", "2a", 0, 0, 0], ["Se", "4g", 0, 0.3279, 0], ["I", "4h", 0, 0.1657, 0.5]], "relaxed_in": "r²SCAN+rVV10", "starting_structure": "a calculated one from the Alexandria database"}, "values": {"filled_shells": {"Ba 5p": {"electrons_per_atom": 6.0, "centre_eV": -14.87, "lower_mark_eV": -15.4, "upper_mark_eV": -14.2}, "Se 4p": {"electrons_per_atom": 5.4, "centre_eV": -3.8, "lower_mark_eV": -4.2, "upper_mark_eV": -3.6}, "I 5p": {"electrons_per_atom": 5.7, "centre_eV": -5.55, "lower_mark_eV": -5.8, "upper_mark_eV": -5.0}}, "states_at_the_fermi_level_per_eV_per_atom": 0.51, "mean_states_per_eV_per_atom_in_ranges_from_the_fermi_level": {"−1.5 to 0 eV": 0.24, "−0.3 to 0 eV": 0.49, "0 to 0.3 eV": 0.6, "0 to 1.5 eV": 0.77}, "shares_at_the_fermi_level_percent": {"Ba 5d": 89, "Se 4p": 2, "I 5p": 1, "the rest": 8}, "states_at_the_fermi_level_per_eV_per_atom_of_its_element": {"Ba 5d": 0.83, "Se 4p": 0.032, "I 5p": 0.032}}, "ground_state": {"method": "r²SCAN+rVV10", "program": "our DFT code", "energy_above_hull_meV_per_atom": 37, "magnetic_order": "none"}, "notes_on_the_results": {"notes": ["Within 1.5 eV of the Fermi level the density of states, per eV and atom and averaged over about 0.1 eV, is highest (1.22) at +1.45 eV. Unaveraged, it is under 0.002, as in a gap or a very light band, from about −3.53 to −0.83 eV."]}, "run_times": {"this_property": ["Our DFT code, r²SCAN+rVV10 single point with density of states, 2 runs (11 atoms, 5×5×5 k-mesh, 900-point k-mesh for the density of states): 1.7 to 1.9 min each on 16 vCPUs (Intel Xeon).", "Of these, the runs added for the analysis of the shells (methods run: r²SCAN+rVV10) used 30 vCPU-minutes.", "Of these, the runs added for the analysis of the Fermi level (methods run: r²SCAN+rVV10) used 27 vCPU-minutes.", "A calculation may also rest on runs that weren't added for it."]}}